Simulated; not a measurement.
{"formula": "SbHSF10", "space_group": "P2_1/c", "property": "electric field gradients and quadrupole couplings", "method": {"name": "r²SCAN+rVV10", "program": "dft", "known_error": "In our tests on 74 crystals, 83 quadrupole couplings of various elements lay typically 10% from the measured ones, and within 25% four times in five, though small ones can be far off."}, "notes": ["The gradients are for atoms at rest. Vzz is the tensor's principal value of largest size. A coupling is the size of eQVzz/h, for the isotope's tabulated quadrupole moment Q (Stone, IAEA, INDC(NDS)-0833, 2021). A site's number counts its element's sites in the structure's order.", "Spin–orbit coupling is left out, which can move the gradients at and beside Sb. In our tests it moved some heavy elements' by next to nothing, and Bi's in Bi₂Se₃ by over half.", "Our tests had no ²H.", "The remaining notes are on the crystal's structure and ground state.", "In a crystal of molecules, the gap in r²SCAN+rVV10 was typically 35 to 45% narrower than by G₀W₀ in our tests."], "caution": "Some of these results are doubtful; see the notes after them.", "values": {"sites": {"Sb": {"Vzz_1e21_V_per_m2": 5.85, "asymmetry": 0.96, "Vzz_axis": "towards a neighbouring F", "isotope": "121Sb", "quadrupole_coupling_size_MHz": 76.8, "highest_NQR_line_MHz": 20.4}, "H": {"Vzz_1e21_V_per_m2": 3.75, "asymmetry": 0.01, "isotope": "2H", "quadrupole_coupling_size_MHz": 0.259, "highest_NQR_line_MHz": 0.195}, "S": {"Vzz_1e21_V_per_m2": -23.1, "asymmetry": 0.01, "isotope": "33S", "quadrupole_coupling_size_MHz": 38.7, "highest_NQR_line_MHz": 19.3}, "F1": {"Vzz_1e21_V_per_m2": 15.7, "asymmetry": 0.06}, "F2": {"Vzz_1e21_V_per_m2": 16.5, "asymmetry": 0.04}, "F3": {"Vzz_1e21_V_per_m2": 15.5, "asymmetry": 0.09}, "F4": {"Vzz_1e21_V_per_m2": 15.1, "asymmetry": 0.17}, "F5": {"Vzz_1e21_V_per_m2": 24.5, "asymmetry": 0.07}, "F6": {"Vzz_1e21_V_per_m2": 22.3, "asymmetry": 0.12}, "F7": {"Vzz_1e21_V_per_m2": 24.3, "asymmetry": 0.1}, "F8": {"Vzz_1e21_V_per_m2": 15.9, "asymmetry": 0.02}, "F9": {"Vzz_1e21_V_per_m2": 14.9, "asymmetry": 0.09}, "F10": {"Vzz_1e21_V_per_m2": 24.5, "asymmetry": 0.09}}}, "structure": {"cell": {"a": 5.49, "b": 9.932, "c": 12.418, "beta": 99.91}, "sites": [["Sb", "4e", 0.1242, 0.2484, 0.4672], ["H", "4e", 0.2648, 0.6077, 0.3825], ["S", "4e", 0.4518, 0.5292, 0.7916], ["F", "4e", 0.0452, 0.1816, 0.8248], ["F", "4e", 0.0957, 0.6047, 0.0704], ["F", "4e", 0.1335, 0.6488, 0.4876], ["F", "4e", 0.2146, 0.1808, 0.6126], ["F", "4e", 0.2439, 0.0541, 0.2252], ["F", "4e", 0.2863, 0.6041, 0.3083], ["F", "4e", 0.2904, 0.6102, 0.8572], ["F", "4e", 0.348, 0.1093, 1.0054], ["F", "4e", 0.3866, 0.1423, 0.4275], ["F", "4e", 0.4665, 0.6355, 0.704]], "relaxed_in": "r²SCAN+rVV10", "starting_structure": "a measured one from the Crystallography Open Database"}, "ground_state": {"method": "r²SCAN+rVV10", "program": "dft", "energy_above_hull_meV_per_atom": 0, "magnetic_order": "none"}, "notes_on_the_results": {"notes": ["By Löwdin's projections, Sb's p orbital along the axis of Vzz holds 0.49 electrons, and the two across it 0.49 each on average. These counts move charge from anions to cations, so they compare only between sites with like neighbours, and to about 0.03 electron. In our tests an imbalance of under 0.2 electron followed the gradient poorly.", "Where the asymmetry is near 1, Vzz's sign and axis say little.", "The remaining notes are on the crystal's structure and ground state.", "Its volume ends 8% smaller than in the measured structure from which it began. The calculation leaves out thermal and zero-point expansion."]}, "run_times": {"this_property": ["r²SCAN+rVV10 single point with electric field gradients (52 atoms, 72 k-points): 25 s on 16 vCPUs (AMD EPYC).", "r²SCAN+rVV10 single point (52 atoms, 72 k-points): 51 s on 16 vCPUs (Intel Xeon).", "Together these used 20 vCPU-minutes."]}}